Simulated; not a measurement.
{"material": "amorphous SiO₂/largely crystalline HfO₂ with an oxide layer of 50% Be and 50% In", "family": "dipole layers between amorphous silica and largely crystalline hafnia", "design": {"dopant": "Be", "codopant": "In", "share": 50}, "added_cations_1e14_per_cm2": {"Be": 3.63, "In": 3.63}, "method": "Learned potentials made this structure. NEP89 quenched the two films, and PET-MAD relaxed them, and then, with every mass set to 25 u, melted the middle of the stack at 5000 K, held it at 3200 K for 4.5 ps, cooled it to 1400 K in 9 ps and then to 100 K, and relaxed it. r²SCAN at 500 eV (PAW, Γ point, dipole correction) then relaxed it for up to 12 steps, towards 0.12 eV/Å. Atoms tagged 0 stayed where the potentials put them, and those tagged 2 moved as one body. The undoped stacks' and crystalline oxides' values were calculated beforehand in the DFT code, with the same PAW files. A threshold shift is the vacuum step of a blank, which is the same stack with a layer of HfO₂, less this stack's.", "check_against_measurements": "This method missed its check: for six elements, differences between mean shifts were 0.32 V off, where 0.25 was allowed and predicting no change gives 0.44. That supports a large change's direction, and not its size. The other quantities are unchecked. No measured shift was compared for Be. No measured shift was compared for In.", "limits": "There is no silicon channel, gate metal or fixed charge, and the layer was put at the interface by hand. The potentials have no explicit long-range electrostatics. PET-MAD's energies favour large dipoles more than r²SCAN's do, so it probably exaggerates differences between layers. The slab's free faces can set its gap. The melt's height is fixed by an assumed volume for each oxide, which the added thickness mostly repeats.", "note": "This is one small glass. Its step scatters from glass to glass by 0.6 to 1.2 V, depending on the layer, so only the mean of many is a prediction. A state's shares are as the DFT code divides it among the atoms, and another division would give other shares.", "zero_of_the_shifts": "The blank only adds HfO₂ to HfO₂, which should shift nothing, yet its vacuum step lies 0.26 ± 0.05 V from that of the stack with no layer, for an unknown cause. So the zero of these shifts is unsure by about that much, and those from the blank were mostly more negative than the measured ones. This layer's mean shift is negative from the blank and positive from the stack with no layer, so the calculation doesn't show which way it moves a threshold.", "threshold_shift_of_all_cells_V": {"mean": -0.078, "standard_error": 0.077, "cells": 125, "mean_from_the_stack_with_no_layer": 0.182}, "r2SCAN": {"vacuum_step_hafnia_less_silica_eV": -1.327, "slab_gap_eV": 3.524, "highest_filled_state_shares": {"Si": 0.0, "O": 0.95, "Hf": 0.05, "In": 0.0, "Be": 0.0}, "lowest_empty_state_shares": {"Si": 0.03, "O": 0.55, "Hf": 0.23, "In": 0.18, "Be": 0.01}, "threshold_shift_V": -1.075, "largest_force_left_eV_per_angstrom": 0.181, "dopants": {"Be": {"effective_coordination_number": 3.04, "oxygen_bond_angstrom": 1.567, "share_of_its_oxygens_on_Si": 0.73, "share_of_its_oxygens_on_Hf": 0.36}, "In": {"effective_coordination_number": 5.08, "oxygen_bond_angstrom": 2.137, "share_of_its_oxygens_on_Si": 0.61, "share_of_its_oxygens_on_Hf": 0.39}}, "Si_O_Si_bridges": 37, "oxygens_on_one_Si": 22, "O_O_bonds": 0}, "structure_from_the_learned_potentials": {"cell_angstrom": [10.5, 10.5, 28.0], "elements": "Si O O O O O Si Si Si O O Si O O O O Si O Si O O Si Si O O O Si O O Si O O Si Si O Si O Si O O Si Si Si O O O O O Si O O O O O O O O O Si O O O Si O Si O Si O O O Si O Hf Hf Hf O O O O O O O O O O O O Hf Hf Hf O O Hf Hf Hf O Hf Hf O Hf Hf O O O O O Hf O O O Hf Hf O Hf O O O Hf O Hf O O O O O O O O Hf O O O O O O Hf Hf Hf O Hf O O O O O O In Be In Be O In O Be O O Be O O In O O", "tags": "111000101110100101011000000101000111100011001001010100101011011010010101222211222112211111121122212121211122111121112212211112222212212122211122111111111111111111", "positions_angstrom": [[7.174, 0.988, 14.198], [8.702, 5.277, 9.766], [3.751, 10.353, 9.102], [1.648, 9.165, 5.471], [3.771, 7.743, 5.093], [7.476, 1.032, 5.734], [2.118, 1.904, 14.954], [8.667, 5.42, 8.147], [7.327, 5.447, 10.664], [3.981, 3.189, 10.882], [6.561, 3.955, 10.613], [5.131, 8.196, 5.88], [6.656, 1.204, 12.712], [7.151, 5.95, 8.027], [3.136, 3.356, 7.036], [5.112, 8.191, 12.321], [9.757, 3.975, 6.125], [8.798, 0.673, 14.335], [4.71, 3.02, 7.009], [0.605, 1.768, 14.243], [2.006, 4.139, 9.345], [0.182, 9.459, 6.087], [2.316, 7.725, 5.79], [6.136, 0.165, 7.756], [9.752, 8.157, 5.75], [8.655, 4.036, 7.314], [6.038, 0.501, 6.197], [9.641, 8.398, 11.335], [9.465, 2.635, 5.32], [2.482, 3.883, 10.934], [4.958, 1.707, 6.07], [1.26, 6.576, 5.37], [10.224, 6.617, 5.935], [8.719, 7.71, 12.479], [9.376, 7.299, 13.955], [5.38, 2.889, 10.144], [3.418, 10.044, 11.625], [5.891, 5.716, 7.038], [1.317, 1.88, 8.338], [0.708, 3.971, 6.842], [5.395, 0.005, 9.175], [2.019, 6.211, 12.823], [0.189, 0.71, 8.497], [9.818, 6.382, 7.506], [6.05, 5.82, 16.756], [0.458, 9.828, 7.663], [9.933, 0.17, 5.371], [5.729, 1.257, 10.261], [9.016, 1.282, 6.088], [2.14, 1.286, 16.466], [6.062, 6.858, 5.864], [10.139, 0.336, 9.982], [9.345, 1.273, 7.708], [4.539, 5.926, 7.93], [3.677, 7.83, 9.777], [2.402, 7.455, 7.4], [7.594, 5.196, 14.983], [9.585, 5.311, 5.197], [0.141, 9.677, 11.023], [2.618, 6.06, 14.365], [4.741, 8.423, 7.451], [8.194, 6.083, 12.083], [7.036, 6.553, 15.699], [5.104, 2.772, 8.553], [3.044, 9.346, 10.206], [5.697, 9.625, 5.374], [1.774, 3.389, 7.907], [2.754, 5.329, 11.657], [5.662, 4.224, 6.439], [1.924, 7.762, 12.509], [3.788, 7.325, 8.206], [5.922, 9.285, 10.109], [4.536, 4.334, 22.467], [8.036, 9.586, 22.485], [6.286, 1.669, 21.37], [8.036, 0.554, 21.093], [2.099, 9.502, 18.572], [6.004, 7.331, 14.716], [6.288, 8.292, 22.854], [4.537, 3.081, 20.882], [8.04, 8.336, 20.9], [3.421, 5.629, 16.857], [2.429, 3.467, 14.974], [6.284, 5.481, 22.9], [6.283, 0.235, 22.906], [0.458, 9.578, 14.814], [4.573, 7.962, 17.47], [9.344, 5.084, 13.656], [3.972, 9.136, 18.904], [6.353, 3.759, 16.415], [6.354, 7.077, 19.207], [4.536, 0.553, 21.085], [9.282, 2.519, 15.376], [1.083, 1.9, 18.112], [4.535, 9.588, 22.482], [1.036, 0.555, 21.086], [1.036, 4.335, 22.472], [8.232, 1.343, 18.402], [4.538, 8.333, 20.898], [4.625, 2.236, 18.611], [8.034, 4.334, 22.47], [7.229, 2.508, 14.905], [2.786, 0.238, 22.903], [4.959, 2.358, 16.555], [1.245, 3.749, 17.619], [4.607, 0.216, 17.946], [2.788, 6.924, 21.379], [9.782, 3.042, 22.845], [7.645, 9.968, 18.308], [2.775, 1.788, 19.235], [4.674, 6.056, 18.425], [0.981, 7.861, 18.647], [9.789, 8.294, 22.856], [8.092, 8.125, 18.663], [9.93, 1.563, 19.316], [9.992, 8.902, 17.639], [8.036, 5.809, 21.087], [9.785, 1.672, 21.374], [2.905, 7.008, 19.236], [9.787, 6.925, 21.38], [2.788, 5.482, 22.9], [0.928, 6.951, 16.675], [6.246, 10.467, 15.01], [9.723, 7.046, 19.286], [8.109, 7.469, 16.52], [2.787, 3.042, 22.838], [1.031, 3.082, 20.888], [9.787, 0.237, 22.907], [2.786, 1.671, 21.368], [8.035, 3.082, 20.885], [3.168, 1.0, 14.122], [9.786, 5.482, 22.9], [1.038, 5.807, 21.086], [7.967, 3.064, 17.236], [1.036, 8.332, 20.898], [10.09, 8.16, 15.793], [1.036, 9.589, 22.481], [6.287, 6.924, 21.378], [6.285, 3.04, 22.839], [1.672, 4.927, 16.072], [9.439, 3.198, 13.155], [6.407, 1.723, 19.266], [4.537, 5.807, 21.081], [2.786, 8.294, 22.852], [0.559, 5.504, 12.933], [5.297, 4.132, 18.33], [4.39, 0.31, 15.843], [10.298, 0.217, 13.915], [3.96, 7.207, 15.505], [5.498, 7.848, 10.802], [7.499, 8.647, 12.854], [5.5, 10.264, 12.028], [6.256, 6.579, 10.48], [0.386, 2.687, 12.784], [9.857, 1.398, 16.872], [3.488, 9.092, 15.056], [6.19, 8.019, 13.343], [1.453, 9.174, 10.19], [10.176, 4.413, 15.427], [2.29, 9.558, 13.424], [1.436, 2.984, 11.755], [0.437, 10.397, 12.445]]}, "structure_after_r2SCAN": {"cell_angstrom": [10.5, 10.5, 28.0], "elements": "Si O O O O O Si Si Si O O Si O O O O Si O Si O O Si Si O O O Si O O Si O O Si Si O Si O Si O O Si Si Si O O O O O Si O O O O O O O O O Si O O O Si O Si O Si O O O Si O Hf Hf Hf O O O O O O O O O O O O Hf Hf Hf O O Hf Hf Hf O Hf Hf O Hf Hf O O O O O Hf O O O Hf Hf O Hf O O O Hf O Hf O O O O O O O O Hf O O O O O O Hf Hf Hf O Hf O O O O O O In Be In Be O In O Be O O Be O O In O O", "tags": "111000101110100101011000000101000111100011001001010100101011011010010101222211222112211111121122212121211122111121112212211112222212212122211122111111111111111111", "positions_angstrom": [[7.579, 0.725, 14.025], [8.783, 5.231, 9.741], [3.862, 10.343, 9.127], [1.648, 9.165, 5.471], [3.771, 7.743, 5.093], [7.476, 1.032, 5.734], [2.54, 1.644, 14.822], [8.667, 5.42, 8.147], [7.479, 5.382, 10.725], [4.119, 3.032, 10.89], [6.662, 3.922, 10.613], [5.131, 8.196, 5.88], [7.189, 0.965, 12.502], [7.151, 5.95, 8.027], [3.136, 3.356, 7.036], [5.463, 8.314, 12.49], [9.757, 3.975, 6.125], [9.159, 0.398, 14.351], [4.71, 3.02, 7.009], [0.998, 1.509, 14.192], [2.092, 4.094, 9.345], [0.182, 9.459, 6.087], [2.316, 7.725, 5.79], [6.136, 0.165, 7.756], [9.752, 8.157, 5.75], [8.655, 4.036, 7.314], [6.038, 0.501, 6.197], [9.895, 8.215, 11.287], [9.465, 2.635, 5.32], [2.645, 3.755, 10.882], [4.958, 1.707, 6.07], [1.26, 6.576, 5.37], [10.224, 6.617, 5.935], [9.048, 7.507, 12.485], [9.762, 7.032, 13.914], [5.501, 2.85, 10.109], [3.56, 9.944, 11.613], [5.891, 5.716, 7.038], [1.317, 1.88, 8.338], [0.708, 3.971, 6.842], [5.496, -0.04, 9.201], [2.333, 6.04, 12.744], [0.189, 0.71, 8.497], [9.818, 6.382, 7.506], [6.523, 5.469, 16.664], [0.458, 9.828, 7.663], [9.933, 0.17, 5.371], [5.872, 1.237, 10.242], [9.016, 1.282, 6.088], [2.608, 1.004, 16.331], [6.062, 6.858, 5.864], [10.179, 0.271, 9.987], [9.345, 1.273, 7.708], [4.539, 5.926, 7.93], [3.676, 7.79, 9.751], [2.402, 7.455, 7.4], [8.0, 4.907, 14.865], [9.585, 5.311, 5.197], [0.259, 9.596, 10.98], [2.985, 5.852, 14.254], [4.741, 8.423, 7.451], [8.463, 5.896, 12.093], [7.473, 6.257, 15.616], [5.104, 2.772, 8.553], [3.155, 9.297, 10.179], [5.697, 9.625, 5.374], [1.774, 3.389, 7.907], [3.034, 5.185, 11.562], [5.662, 4.224, 6.439], [2.214, 7.586, 12.42], [3.788, 7.325, 8.206], [6.04, 9.264, 10.147], [5.11, 3.84, 22.34], [8.61, 9.092, 22.358], [6.86, 1.175, 21.243], [8.61, 0.06, 20.966], [2.681, 9.102, 18.48], [6.438, 7.133, 14.72], [6.862, 7.798, 22.728], [5.111, 2.587, 20.755], [8.614, 7.841, 20.773], [3.916, 5.282, 16.709], [2.864, 3.2, 14.826], [6.858, 4.987, 22.773], [6.857, -0.259, 22.779], [0.821, 9.316, 14.755], [5.108, 7.599, 17.374], [9.705, 4.812, 13.553], [4.547, 8.761, 18.818], [6.764, 3.421, 16.291], [6.909, 6.644, 19.089], [5.11, 0.059, 20.958], [9.669, 2.281, 15.324], [1.602, 1.602, 18.019], [5.11, 9.094, 22.355], [1.61, 0.061, 20.959], [1.61, 3.841, 22.346], [8.775, 0.968, 18.288], [5.112, 7.839, 20.772], [5.17, 1.839, 18.527], [8.608, 3.839, 22.344], [7.579, 2.206, 14.79], [3.36, -0.256, 22.776], [5.384, 1.999, 16.454], [1.746, 3.453, 17.525], [5.162, -0.168, 17.835], [3.362, 6.43, 21.252], [10.356, 2.548, 22.719], [8.233, 9.577, 18.213], [3.311, 1.378, 19.103], [5.187, 5.672, 18.302], [1.541, 7.477, 18.545], [10.363, 7.8, 22.729], [8.651, 7.711, 18.581], [10.487, 1.104, 19.197], [10.528, 8.537, 17.592], [8.611, 5.315, 20.96], [10.359, 1.178, 21.247], [3.432, 6.567, 19.119], [10.362, 6.431, 21.254], [3.362, 4.988, 22.773], [1.436, 6.629, 16.558], [6.496, 10.176, 14.637], [10.291, 6.615, 19.164], [8.6, 7.107, 16.448], [3.361, 2.548, 22.711], [1.605, 2.588, 20.762], [10.361, -0.257, 22.78], [3.36, 1.177, 21.242], [8.61, 2.588, 20.758], [3.592, 0.739, 13.982], [10.36, 4.988, 22.774], [1.612, 5.312, 20.959], [8.383, 2.707, 17.113], [1.61, 7.838, 20.772], [10.553, 7.835, 15.736], [1.61, 9.094, 22.354], [6.861, 6.43, 21.252], [6.859, 2.546, 22.712], [2.12, 4.628, 15.964], [9.763, 2.907, 13.128], [6.952, 1.299, 19.156], [5.111, 5.313, 20.955], [3.36, 7.8, 22.726], [0.889, 5.312, 12.838], [5.777, 3.744, 18.215], [4.757, 0.011, 15.767], [10.628, -0.04, 13.892], [4.373, 6.936, 15.421], [5.91, 7.922, 11.02], [7.922, 8.509, 12.919], [5.554, 10.398, 12.087], [6.477, 6.584, 10.632], [0.678, 2.346, 12.726], [10.357, 1.153, 16.775], [3.763, 8.816, 15.086], [6.571, 8.17, 13.527], [1.569, 9.189, 10.127], [10.596, 4.159, 15.329], [2.592, 9.304, 13.414], [1.64, 2.811, 11.69], [0.629, 10.259, 12.405]]}, "run_times": ["melt and quench of 2 cells with the learned potential PET-MAD, 64 runs (162 atoms): 2,107 to 5,176 s each on 4 vCPUs (AMD EPYC, Intel Xeon).", "r²SCAN relaxation, 128 runs (162 atoms): 114 to 849 s each on 16 vCPUs (AMD EPYC, Intel Xeon).", "HSE06 single point, 4 runs (162 atoms): 663 to 802 s each on 16 vCPUs (Intel Xeon)."]}